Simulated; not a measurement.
{"formula": "NbRh", "space_group": "Amm2", "property": "orbital make-up of the electronic states", "method": {"name": "r²SCAN, with Löwdin's projections of the states", "program": "our DFT code", "known_error": "In our tests on 61 crystals, our DFT code and VASP agreed within 0.05 eV on a centre and 1 point on a share nine times in ten, but another choice of orbitals often changes a share by 10 to 60% of itself, and typically moves a centre by 0.1 eV, or by 0.3 for an early metal's d and 0.7 for a metal's p."}, "notes": ["Our DFT code projects the states on free atoms' orbitals, made orthogonal by Löwdin's method, and our own script averages over energy, so counts and shares are approximate.", "A shell's centre is the mean energy of the middle 80% of its filled states, over all its element's atoms, and its marks are the means around their 10% and 90% points. Its count includes its share of the bonds, so a formally empty shell has one too.", "Energies are from the Fermi level, and states are counted down to −12 eV, or −17 for Nb 4d. A shell may have gaps between its marks, so its centre is a mean and needn't be a level. Weight in a distant band can pull a mark far out, and the centre too.", "Densities of states are of both spins, and are converged to about 5%, except beside narrow peaks and in dips. Those at the Fermi level are averaged over about 0.1 eV, so beside a steep edge they take in its tail.", "The rest of the states lies in shells that aren't named, such as most elements' outer s, or in no orbital, as between the atoms. Most metals' empty p shells aren't projected on, so their neighbours' counts and shares take in part of that weight."], "caution": "The crystal's structure or ground state is in some doubt; see the notes after the results.", "values": {"filled_shells": {"Nb 4d": {"electrons_per_atom": 4.1, "centre_eV": -2.62, "lower_mark_eV": -4.9, "upper_mark_eV": -0.4}, "Rh 4d": {"electrons_per_atom": 8.2, "centre_eV": -3.19, "lower_mark_eV": -4.8, "upper_mark_eV": -1.3}}, "states_at_the_fermi_level_per_eV_per_atom": 0.6, "mean_states_per_eV_per_atom_in_ranges_from_the_fermi_level": {"−1.5 to 0 eV": 0.87, "−0.3 to 0 eV": 0.7, "0 to 0.3 eV": 0.7, "0 to 1.5 eV": 0.94}, "shares_at_the_fermi_level_percent": {"Nb 4d": 63, "Rh 4d": 26, "the rest": 11}, "states_at_the_fermi_level_per_eV_per_atom_of_its_element": {"Nb 4d": 0.75, "Rh 4d": 0.31}}, "structure": {"cell": {"a": 2.862, "b": 13.731, "c": 4.816}, "sites": [["Nb", "2a", 0, 0, 0], ["Nb", "4d", 0, 0.1586, 0.3759], ["Rh", "2b", 0.5, 0, 0.5177], ["Rh", "4e", 0.5, 0.174, 0.8736]], "relaxed_in": "r²SCAN", "starting_structure": "a calculated one from the Alexandria database"}, "ground_state": {"method": "r²SCAN", "program": "our DFT code", "energy_above_hull_meV_per_atom": 25, "magnetic_order": "antiferromagnetic"}, "notes_on_the_results": {"notes": ["Within 1.5 eV of the Fermi level the density of states, per eV and atom and averaged over about 0.1 eV, is highest (1.26) at +1.05 eV. Within 1.5 eV of the Fermi level it is lowest (0.60) at the Fermi level.", "The remaining notes are on the crystal's structure and ground state.", "Another structure of this formula, a measured one (COD 2310202) in space group P4/mmm, lies 25 meV per atom below the crystal.", "DFT often gives a metal weak moments that the real one lacks, so this one's may not be real."]}, "run_times": {"this_property": ["Our DFT code, r²SCAN single point with density of states (12 atoms, 240 k-points, 1,840-point k-mesh for the density of states, spin-polarised): 2.5 min on 16 vCPUs (AMD EPYC)."]}}